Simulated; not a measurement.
{"formula": "RbK2Np3S8", "space_group": "Cm", "property": "relaxed structure and formation energy", "method": {"name": "r²SCAN+rVV10", "program": "dft", "known_error": "On compounds of Pa to Cm in our tests, with or without rVV10, it missed over 50 measured formation enthalpies by 0.07 to 0.08 eV per atom and 147 volumes by 2.2% on average."}, "notes": ["A learned potential took the relaxation's first steps, and DFT finished it. No distortion of lower symmetry was looked for, except any that an order of spins or orbitals brings, so the crystal may be unstable against one.", "The values with spin–orbit coupling rest on a further run, with no atom moved and the spins started along c. All the others leave it out. With Pa to Cm we haven't tested the coupling's effect on the formation energy against measurement, and it can differ much between functionals and between programs.", "The hull is built from a list of measured and predicted phases of these elements, in the same method. Most of those were relaxed by a learned potential and then loosely by DFT, which in a few left the potential's cell as it was.", "In our tests the cohesive energies of Th to Cm missed by up to 1 eV per atom.", "A label such as K1 counts that element's sites, in the structure's order.", "The formation energy is relative to bcc Rb, bcc K, α-Np and orthorhombic S₈.", "Our list of phases has no other structure of this formula, so none was compared.", "A partly filled 5f shell has several states in r²SCAN, and a calculation can end in one that is up to 0.1 eV per atom above the lowest, with another gap and another ranking of the magnetic orders. An order of the 5f electrons can distort a crystal far more here than it really does: in our tests it strained a cubic one by 3.5%.", "The moments on neptunium are the spins alone, without the orbital moment, which opposes the spin and is usually as large or larger. The real moments on neptunium, and their order, may be quite different, or they may vanish.", "Neptunium has no stable isotope, so this crystal is radioactive.", "r²SCAN+rVV10 can choose the wrong magnetic order, or give one to a crystal that really has none."], "caution": "Some of these results are doubtful; see the notes after them.", "values": {"formation_energy_eV_per_atom": -1.621, "energy_above_hull_meV_per_atom": 119, "cohesive_energy_eV_per_atom": 4.62, "band_gap_eV": 0.6, "gap_is_direct": false, "least_direct_gap_eV": 0.68, "density_g_per_cm3": 4.28, "volume_Å3_per_atom": 31.35, "magnetic_order": "ferromagnetic", "kind_of_order_is_decided_in_this_method": false, "net_moment_μB_per_formula_unit": 8.0, "formation_energy_with_spin_orbit_eV_per_atom": -1.622, "band_gap_with_spin_orbit_eV": 0.55, "dimensions_of_bonding": 3, "is_polar": true, "nearest_neighbours_Å": {"Np–S": 2.59, "K–S": 3.03, "Rb–S": 3.1}, "neighbours": {"Rb": "4 S (1 at 3.10, 2 at 3.12 and 1 at 3.14 Å) [RbS₄, with angles of 93, 97, 120 and 127°]", "K1": "4 S (1 at 3.03, 2 at 3.05 and 1 at 3.16 Å) [KS₄, with angles of 94, 98, 119 and 125°]", "K2": "6 S (2 at 3.16 and 4 at 3.22 Å)", "Np1": "6 S at 2.59 to 2.74 Å [NpS₆ octahedron, angles 82 to 98°]", "Np2": "6 S at 2.64 to 2.77 Å [NpS₆ octahedron, angles 79 to 100°]", "S1 and S5": "2 Np at 2.60 to 2.69 Å (101° apart) and 2 K at 3.03 to 3.22 Å", "S2": "3 Np (1 at 2.74 and 2 at 2.77 Å) and 1 K at 3.16 Å", "S3": "3 Np (1 at 2.72 and 2 at 2.75 Å) and 1 Rb at 3.14 Å", "S4 and S6": "2 Np at 2.59 to 2.68 Å (102° apart), 1 Rb at 3.10 to 3.12 Å and 1 K at 3.16 to 3.22 Å"}, "lowest_mixture_of_other_formulas": [{"formula": "K2NpS3", "space_group": "C2/m", "share_of_atoms": 0.429, "formation_energy_eV_per_atom": -1.769, "structure_is_from": "Alexandria"}, {"formula": "RbNp2S6", "space_group": "Immm", "share_of_atoms": 0.321, "formation_energy_eV_per_atom": -1.56, "structure_is_from": "OQMD"}, {"formula": "Np3S5", "space_group": "Pnma", "share_of_atoms": 0.143, "formation_energy_eV_per_atom": -2.07, "structure_is_from": "the Materials Project"}, {"formula": "Rb2NpS3", "space_group": "C2/m", "share_of_atoms": 0.107, "formation_energy_eV_per_atom": -1.73, "structure_is_from": "Alexandria"}], "energy_above_that_mixture_meV_per_atom": 119}, "structure": {"cell": {"a": 14.125, "b": 8.204, "c": 9.04, "beta": 123.07}, "sites": [["Rb", "2a", 0, 0, 0], ["K", "2a", 0.2752, 0, 0.7954], ["K", "2a", 0.6394, 0, 0.9022], ["Np", "2a", 0.6392, 0, 0.4023], ["Np", "4b", 0.3896, 0.2496, 0.4026], ["S", "2a", 0.3835, 0, 0.5839], ["S", "2a", 0.4074, 0, 0.2122], ["S", "2a", 0.8692, 0, 0.5858], ["S", "2a", 0.8945, 0, 0.2234], ["S", "4b", 0.1157, 0.2814, 0.5882], ["S", "4b", 0.1647, 0.2837, 0.2185]], "relaxed_in": "r²SCAN+rVV10", "before_relaxation": {"source": "a calculated one from the Alexandria database", "space_group": "R3m", "cell": {"a": 8.192, "c": 22.986}, "sites": [["Rb", "3a", 0, 0, 0], ["K", "3a", 0, 0, 0.2637], ["K", "3a", 0, 0, 0.6334], ["Np", "9b", 0.1664, 0.8336, 0.4669], ["S", "3a", 0, 0, 0.4051], ["S", "3a", 0, 0, 0.8601], ["S", "9b", 0.1469, 0.8531, 0.7403], ["S", "9b", 0.1848, 0.8152, 0.194]]}}, "notes_on_the_results": {"notes": ["The crystal's relaxation began in space group R3m with 14 atoms in the primitive cell, and didn't keep that symmetry.", "Through its 6 S, each Np shares edges with 4 Np. That count leaves out Rb and K.", "The magnetic order is undecided, since an order that lay near or below parallel spins in rougher runs has no final run on this structure.", "The band gap is indirect, from the zone-boundary point k = (1, 0, −0.5) to a point near k = (0, 0.61, 0.01). Both edges of the gap belong to the majority spin. The least direct gap within one spin lies at the zone-boundary point k = (1, 0, −0.5). r²SCAN puts the filled 5f levels of neptunium too high and the empty ones too low, so the real gap may be much wider than r²SCAN's. Here k is in the reciprocal axes of the conventional cell.", "Spin–orbit coupling changes the gap by at most a third, and on average narrows the direct gaps by under a third of the least one, so the bands are taken not to be inverted by it."]}, "run_times": {"relaxation_and_ground_state": ["The learned potential PET-OMat, first guess at the structure, which DFT may not use (14 atoms): 8 s on 4 vCPUs (Intel Xeon).", "r²SCAN+rVV10 single point, 2 runs (14 atoms): 66 s (100 k-points, light settings) and 3.7 min (25 k-points, spin-polarised) on 4 vCPUs (Intel Xeon).", "r²SCAN+rVV10 single point, 12 runs (spin-polarised): from 44 s (14 atoms, 128 k-points, light settings) to 39 min (28 atoms, 48 k-points) on 16 vCPUs, summing to 2.3 h.", "r²SCAN+rVV10 single point, 3 runs (28 atoms, 64 k-points, spin-polarised, light settings): 6.8 to 24 min each on 32 vCPUs, summing to 53 min.", "r²SCAN+rVV10 relaxation, 2 runs (spin-polarised): 2.7 min (14 atoms, 108 k-points, 6 steps) and 81 min (28 atoms, 24 k-points, 14 steps) on 16 vCPUs.", "r²SCAN+rVV10 relaxation, 3 runs (28 atoms, spin-polarised): from 36 min (48 k-points, 2 steps) to 63 min (24 k-points, 14 steps) on 32 vCPUs (Intel Xeon), summing to 2.6 h.", "r²SCAN+rVV10 relaxation, with its SCF unconverged, 3 runs (28 atoms, spin-polarised): from 5.0 min (24 k-points) to 20 min (48 k-points) on 16 vCPUs, summing to 34 min.", "r²SCAN+rVV10 single point, with its SCF unconverged, 3 runs (28 atoms, 64 k-points, spin-polarised, light settings): 17 to 32 min each on 16 vCPUs (Intel Xeon), summing to 69 min.", "r²SCAN+rVV10 single point with band energies, 3 runs (14 atoms, spin-polarised): from 7.9 min (80 k-points, bands at 199 k-points) to 13 min (80 k-points, bands at 61 k-points) on 16 vCPUs, summing to 32 min.", "r²SCAN+rVV10+SOC single point with band energies, 2 runs (14 atoms, 3×3×3 k-mesh): 20 min (bands at 19 k-points) and 38 min (with a search for the band edges over many further k-points) on 32 vCPUs (Intel Xeon).", "Together these used 238 vCPU-hours."]}}